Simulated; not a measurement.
{"formula": "Sc2MnInC", "space_group": "P4/mmm", "property": "magnetic moments under pressure", "method": {"name": "r²SCAN, from cells of slightly less and more volume with the shape and atoms relaxed, at 0 K", "program": "dft", "known_error": "In our tests of r²SCAN on three strongly magnetic metals, the net moment's fall with pressure was within 12% of the measured one in two of them, but three times too small in YFe₂, and in 29 crystals whose d ln m/d ln V was 1 or more, another meta-GGA found no magnetic order in half, and typically differed by a factor of two in the rest."}, "notes": ["The remaining notes are on the crystal's structure and ground state.", "r²SCAN can give a metal moments that are too large, or that the real one lacks, and can choose the wrong order."], "structure": {"cell": {"a": 4.567, "c": 4.049}, "sites": [["Sc", "2e", 0, 0.5, 0.5], ["Mn", "1a", 0, 0, 0], ["In", "1c", 0.5, 0.5, 0], ["C", "1b", 0, 0, 0.5]], "relaxed_in": "r²SCAN", "starting_structure": "a calculated one from the Alexandria database"}, "values": {"log_moment_slope_with_log_volume": 0.71, "hydrostatic_bulk_modulus_GPa": 102}, "ground_state": {"method": "r²SCAN", "program": "dft", "energy_above_hull_meV_per_atom": 0, "magnetic_order": "antiferromagnetic"}, "notes_on_the_results": {"notes": ["With 2% less and more volume (steps of 0.02 in ln V), and the shape and atoms relaxed, in the same magnetic order, the pressure changes by +2.13 and −1.96 GPa, which is a bulk modulus of 102 GPa. Each 1% of volume changes a by 0.33% and c by 0.35%.", "The integral of the spin density's size, which is 0.85 μB per atom, changes by −1.44% when squeezed and by +1.38% when stretched, so d ln m/d ln V is 0.71."]}, "run_times": {"this_property": ["r²SCAN relaxation in a fixed cell, 5 runs (10 atoms, 512 k-points, spin-polarised, 1 step): 16 to 20 s each on 16 vCPUs (Intel Xeon), summing to 89 s."]}}